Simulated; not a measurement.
{"series": "O on P in AlP", "what_changes": "the dopant's concentration, and with it the shape of its ordered array", "about": "These values are gathered from the members' own records, and the series may have further members that aren't given here. A pair of members is compared in the methods that have both. The methods disagree on it if two put it in opposite orders, each by more than any stated margin, and it's otherwise too close to tell if one is within that margin. Signs are counted likewise. A percentage is null where the mean size is within the margin. Agreement between methods doesn't show that they're right.", "quantities": [{"quantity": "free electrons for each dopant, with holes negative", "methods_and_checks": ["Plane-wave PAW calculations in VASP 6.6.1 (our patched build) of ordered supercells with the undoped lattice, on r²SCAN's structures (with rVV10 in a layered host), with no spin–orbit coupling. Our own script unfolds their bands onto the host's."], "members": [{"member": "1.56% of the P sites (3.8×10²⁰ cm⁻³)", "note": "It lowers its site's symmetry to the point group 3m. In r²SCAN, TASK and LAK it has a moment. In r²SCAN, TASK and LAK other states lie between the host's edges, so the cell's own gap is narrower.", "r²SCAN": 0.0, "TASK": 0.0, "LAK": 0.0}, {"member": "3.12% of the P sites (7.6×10²⁰ cm⁻³)", "note": "It lowers its site's symmetry to the point group 3m. In HSE06, r²SCAN, TASK and LAK it has a moment. In HSE06, r²SCAN, TASK and LAK other states lie between the host's edges, so the cell's own gap is narrower.", "HSE06": 0.0, "r²SCAN": 0.0, "TASK": 0.0, "LAK": 0.0}, {"member": "6.25% of the P sites (1.5×10²¹ cm⁻³)", "note": "It lowers its site's symmetry to the point group 3m. In HSE06, r²SCAN, TASK and LAK it has a moment. In HSE06, r²SCAN, TASK and LAK other states lie between the host's edges, so the cell's own gap is narrower.", "HSE06": 0.0, "r²SCAN": 0.0, "TASK": 0.0, "LAK": 0.0}], "agreement": {"margin": 0.15, "all methods": {"on_each_member's_sign": {"agree": 0, "disagree": 0, "too_close_to_tell": 3}, "on_each_pair's_order": {"agree": 0, "disagree": 0, "too_close_to_tell": 3}}, "TASK against r²SCAN": {"on_each_member's_sign": {"agree": 0, "disagree": 0, "too_close_to_tell": 3}, "on_each_pair's_order": {"agree": 0, "disagree": 0, "too_close_to_tell": 3}, "mean_difference": 0.0, "mean_absolute_difference_as_percent_of_the_mean_size": null, "mean_absolute_difference_in_changes_between_members_as_percent_of_their_mean_size": null}, "LAK against r²SCAN": {"on_each_member's_sign": {"agree": 0, "disagree": 0, "too_close_to_tell": 3}, "on_each_pair's_order": {"agree": 0, "disagree": 0, "too_close_to_tell": 3}, "mean_difference": 0.0, "mean_absolute_difference_as_percent_of_the_mean_size": null, "mean_absolute_difference_in_changes_between_members_as_percent_of_their_mean_size": null}, "HSE06 against r²SCAN": {"on_each_member's_sign": {"agree": 0, "disagree": 0, "too_close_to_tell": 2}, "on_each_pair's_order": {"agree": 0, "disagree": 0, "too_close_to_tell": 1}, "mean_difference": 0.0, "mean_absolute_difference_as_percent_of_the_mean_size": null, "mean_absolute_difference_in_changes_between_members_as_percent_of_their_mean_size": null}}}, {"quantity": "the gap between the cell's own filled and empty bands, at the undoped lattice, in eV", "methods_and_checks": ["Plane-wave PAW calculations in VASP 6.6.1 (our patched build) of ordered supercells with the undoped lattice, on r²SCAN's structures (with rVV10 in a layered host), with no spin–orbit coupling. Our own script unfolds their bands onto the host's. It's over the k-points that were run, and counts the dopant's own bands. It's negative where they overlap, and isn't given where the carriers are clearly free or a band is partly filled."], "members": [{"member": "1.56% of the P sites (3.8×10²⁰ cm⁻³)", "note": "It lowers its site's symmetry to the point group 3m. In r²SCAN, TASK and LAK it has a moment. In r²SCAN, TASK and LAK other states lie between the host's edges, so the cell's own gap is narrower.", "r²SCAN": 0.41, "TASK": 0.842, "LAK": 0.714}, {"member": "3.12% of the P sites (7.6×10²⁰ cm⁻³)", "note": "It lowers its site's symmetry to the point group 3m. In HSE06, r²SCAN, TASK and LAK it has a moment. In HSE06, r²SCAN, TASK and LAK other states lie between the host's edges, so the cell's own gap is narrower.", "HSE06": 0.562, "r²SCAN": 0.321, "TASK": 0.768, "LAK": 0.633}, {"member": "6.25% of the P sites (1.5×10²¹ cm⁻³)", "note": "It lowers its site's symmetry to the point group 3m. In HSE06, r²SCAN, TASK and LAK it has a moment. In HSE06, r²SCAN, TASK and LAK other states lie between the host's edges, so the cell's own gap is narrower.", "HSE06": 0.358, "r²SCAN": 0.14, "TASK": 0.61, "LAK": 0.476}], "agreement": {"margin": 0.01, "all methods": {"on_each_member's_sign": {"agree": 3, "disagree": 0}, "on_each_pair's_order": {"agree": 3, "disagree": 0}}, "TASK against r²SCAN": {"on_each_member's_sign": {"agree": 3, "disagree": 0}, "on_each_pair's_order": {"agree": 3, "disagree": 0}, "mean_difference": 0.45, "mean_absolute_difference_as_percent_of_the_mean_size": 154.9, "mean_absolute_difference_in_changes_between_members_as_percent_of_their_mean_size": 14.1}, "LAK against r²SCAN": {"on_each_member's_sign": {"agree": 3, "disagree": 0}, "on_each_pair's_order": {"agree": 3, "disagree": 0}, "mean_difference": 0.317, "mean_absolute_difference_as_percent_of_the_mean_size": 109.3, "mean_absolute_difference_in_changes_between_members_as_percent_of_their_mean_size": 11.9}, "HSE06 against r²SCAN": {"on_each_member's_sign": {"agree": 2, "disagree": 0}, "on_each_pair's_order": {"agree": 1, "disagree": 0}, "mean_difference": 0.23, "mean_absolute_difference_as_percent_of_the_mean_size": 99.6, "mean_absolute_difference_in_changes_between_members_as_percent_of_their_mean_size": 12.7}}}, {"quantity": "the change in the gap between the host's band edges, at the undoped lattice, in eV", "methods_and_checks": ["Plane-wave PAW calculations in VASP 6.6.1 (our patched build) of ordered supercells with the undoped lattice, on r²SCAN's structures (with rVV10 in a layered host), with no spin–orbit coupling. Our own script unfolds their bands onto the host's. None of these functionals has the carriers' dynamical screening, which narrows a real doped crystal's gap, and only the hybrid has part of their exchange. The gap's narrowing by carriers missed our check: for Si in β-Ga₂O₃ and Zn in GaAs, HSE06 gave only about 12% of that inferred from measurements, and the meta-GGAs about 5%. For 11 isovalent dopants in tetrahedral hosts and In₂O₃, HSE06's change of gap, with the lattice free, always had the measured sign, and a median error of 0.02 eV, or 18% (15 to 34% in the meta-GGAs). It missed our check on the differences between one host's dopants. The array's shape matters. For 147 dopants in two shapes of cell, scaled to one concentration, r²SCAN's change of gap differed by a median of 0.012 eV (28% of it), and for one in ten by over 0.04 eV, or more than its own size. The edges are the host's own, at Γ and at X, and each is the mean of any states that the dopant splits, at one k-point of the cell. Its own states, a split-off one or another valley may lie further into the gap."], "members": [{"member": "1.56% of the P sites (3.8×10²⁰ cm⁻³)", "note": "It lowers its site's symmetry to the point group 3m. In r²SCAN, TASK and LAK it has a moment. In r²SCAN, TASK and LAK other states lie between the host's edges, so the cell's own gap is narrower.", "r²SCAN": 0.018, "TASK": 0.024, "LAK": 0.012}, {"member": "3.12% of the P sites (7.6×10²⁰ cm⁻³)", "note": "It lowers its site's symmetry to the point group 3m. In HSE06, r²SCAN, TASK and LAK it has a moment. In HSE06, r²SCAN, TASK and LAK other states lie between the host's edges, so the cell's own gap is narrower.", "HSE06": 0.057, "r²SCAN": 0.053, "TASK": 0.062, "LAK": 0.042}, {"member": "6.25% of the P sites (1.5×10²¹ cm⁻³)", "note": "It lowers its site's symmetry to the point group 3m. In HSE06, r²SCAN, TASK and LAK it has a moment. In HSE06, r²SCAN, TASK and LAK other states lie between the host's edges, so the cell's own gap is narrower.", "HSE06": 0.106, "r²SCAN": 0.094, "TASK": 0.103, "LAK": 0.073}], "agreement": {"margin": 0.01, "all methods": {"on_each_member's_sign": {"agree": 3, "disagree": 0}, "on_each_pair's_order": {"agree": 3, "disagree": 0}}, "TASK against r²SCAN": {"on_each_member's_sign": {"agree": 3, "disagree": 0}, "on_each_pair's_order": {"agree": 3, "disagree": 0}, "mean_difference": 0.008, "mean_absolute_difference_as_percent_of_the_mean_size": 14.5, "mean_absolute_difference_in_changes_between_members_as_percent_of_their_mean_size": 3.9}, "LAK against r²SCAN": {"on_each_member's_sign": {"agree": 3, "disagree": 0}, "on_each_pair's_order": {"agree": 3, "disagree": 0}, "mean_difference": -0.0127, "mean_absolute_difference_as_percent_of_the_mean_size": 23.0, "mean_absolute_difference_in_changes_between_members_as_percent_of_their_mean_size": 19.7}, "HSE06 against r²SCAN": {"on_each_member's_sign": {"agree": 2, "disagree": 0}, "on_each_pair's_order": {"agree": 1, "disagree": 0}, "mean_difference": 0.008, "mean_absolute_difference_as_percent_of_the_mean_size": 10.9, "mean_absolute_difference_in_changes_between_members_as_percent_of_their_mean_size": 19.5}}}, {"quantity": "the change in the gap once the lattice is free, in eV", "methods_and_checks": ["Plane-wave PAW calculations in VASP 6.6.1 (our patched build) of ordered supercells with the undoped lattice, on r²SCAN's structures (with rVV10 in a layered host), with no spin–orbit coupling. Our own script unfolds their bands onto the host's. None of these functionals has the carriers' dynamical screening, which narrows a real doped crystal's gap, and only the hybrid has part of their exchange. The gap's narrowing by carriers missed our check: for Si in β-Ga₂O₃ and Zn in GaAs, HSE06 gave only about 12% of that inferred from measurements, and the meta-GGAs about 5%. For 11 isovalent dopants in tetrahedral hosts and In₂O₃, HSE06's change of gap, with the lattice free, always had the measured sign, and a median error of 0.02 eV, or 18% (15 to 34% in the meta-GGAs). It missed our check on the differences between one host's dopants. The array's shape matters. For 147 dopants in two shapes of cell, scaled to one concentration, r²SCAN's change of gap differed by a median of 0.012 eV (28% of it), and for one in ten by over 0.04 eV, or more than its own size. The edges are the host's own, at Γ and at X, and each is the mean of any states that the dopant splits, at one k-point of the cell. Its own states, a split-off one or another valley may lie further into the gap. To that is added the undoped host's change of gap, in r²SCAN, under the strain that would free the doped cell."], "members": [{"member": "1.56% of the P sites (3.8×10²⁰ cm⁻³)", "note": "It lowers its site's symmetry to the point group 3m. In r²SCAN, TASK and LAK it has a moment. In r²SCAN, TASK and LAK other states lie between the host's edges, so the cell's own gap is narrower.", "r²SCAN": 0.007, "TASK": 0.013, "LAK": 0.001}, {"member": "3.12% of the P sites (7.6×10²⁰ cm⁻³)", "note": "It lowers its site's symmetry to the point group 3m. In HSE06, r²SCAN, TASK and LAK it has a moment. In HSE06, r²SCAN, TASK and LAK other states lie between the host's edges, so the cell's own gap is narrower.", "HSE06": 0.035, "r²SCAN": 0.031, "TASK": 0.04, "LAK": 0.02}, {"member": "6.25% of the P sites (1.5×10²¹ cm⁻³)", "note": "It lowers its site's symmetry to the point group 3m. In HSE06, r²SCAN, TASK and LAK it has a moment. In HSE06, r²SCAN, TASK and LAK other states lie between the host's edges, so the cell's own gap is narrower.", "HSE06": 0.061, "r²SCAN": 0.05, "TASK": 0.058, "LAK": 0.028}], "agreement": {"margin": 0.01, "all methods": {"on_each_member's_sign": {"agree": 2, "disagree": 0, "too_close_to_tell": 1}, "on_each_pair's_order": {"agree": 2, "disagree": 0, "too_close_to_tell": 1}}, "TASK against r²SCAN": {"on_each_member's_sign": {"agree": 2, "disagree": 0, "too_close_to_tell": 1}, "on_each_pair's_order": {"agree": 3, "disagree": 0}, "mean_difference": 0.00767, "mean_absolute_difference_as_percent_of_the_mean_size": 26.1, "mean_absolute_difference_in_changes_between_members_as_percent_of_their_mean_size": 7.0}, "LAK against r²SCAN": {"on_each_member's_sign": {"agree": 2, "disagree": 0, "too_close_to_tell": 1}, "on_each_pair's_order": {"agree": 2, "disagree": 0, "too_close_to_tell": 1}, "mean_difference": -0.013, "mean_absolute_difference_as_percent_of_the_mean_size": 44.3, "mean_absolute_difference_in_changes_between_members_as_percent_of_their_mean_size": 37.2}, "HSE06 against r²SCAN": {"on_each_member's_sign": {"agree": 2, "disagree": 0}, "on_each_pair's_order": {"agree": 1, "disagree": 0}, "mean_difference": 0.0075, "mean_absolute_difference_as_percent_of_the_mean_size": 18.5, "mean_absolute_difference_in_changes_between_members_as_percent_of_their_mean_size": 36.8}}}, {"quantity": "the lattice's mean linear strain over the dopants' density, in Å³", "methods_and_checks": ["r²SCAN in VASP 6.6.1 (our patched build): the stress of an ordered supercell, relaxed at the undoped lattice, over the host's stiffness. Against measured lattices, for 17 dopants in Si, Ge, diamond, GaAs, GaSb and two oxides, the median error in the strain over the dopants' density was 0.25 Å³, or 9%, with every sign right, which passed our check. In those oxides, Nb's in SrTiO₃ was 1% too large, and Sn's in In₂O₃ 37% too small. It has no layered host."], "members": [{"member": "1.56% of the P sites (3.8×10²⁰ cm⁻³)", "note": "It lowers its site's symmetry to the point group 3m. In r²SCAN, TASK and LAK it has a moment. In r²SCAN, TASK and LAK other states lie between the host's edges, so the cell's own gap is narrower.", "r²SCAN": -5.4}, {"member": "3.12% of the P sites (7.6×10²⁰ cm⁻³)", "note": "It lowers its site's symmetry to the point group 3m. In HSE06, r²SCAN, TASK and LAK it has a moment. In HSE06, r²SCAN, TASK and LAK other states lie between the host's edges, so the cell's own gap is narrower.", "r²SCAN": -5.41}, {"member": "6.25% of the P sites (1.5×10²¹ cm⁻³)", "note": "It lowers its site's symmetry to the point group 3m. In HSE06, r²SCAN, TASK and LAK it has a moment. In HSE06, r²SCAN, TASK and LAK other states lie between the host's edges, so the cell's own gap is narrower.", "r²SCAN": -5.47}]}]}